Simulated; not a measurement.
{"formula": "Rb3Li2PuBr9", "space_group": "P-3m1", "property": "magnetic ordering temperature, exchange couplings and magnons", "method": {"name": "r²SCAN+U (U = 1 eV on Pu) fit to collinear orders' energies, with a classical Monte Carlo", "program": "The DFT code and UppASD 6.0.2", "known_error": "Our tests had too few crystals with such spins to give its error."}, "notes": ["These values belong to the calculated collinear order, which may well not be the real one, and another order would have others.", "The couplings are from the energies of collinear orders, with the relaxed crystal held. 6 runs were made, in cells of up to 30 atoms. The k-meshes have 18 to 36 points.", "The Curie–Weiss temperature is much rougher than an ordering temperature, and can have the wrong sign where couplings compete.", "With the same couplings, quantum spins S would have mean-field and Curie–Weiss temperatures (S + 1)/S times as large as these classical ones.", "With a U the couplings and magnons may still be too strong. Classical spins order too low, which can hide that in the temperature.", "The remaining notes are on the crystal's structure and ground state.", "r²SCAN+U can choose the wrong magnetic order, or give one to a crystal that really has none."], "caution": "Some of these results are doubtful; see the notes after them.", "values": {"neel_temperature_K": null}, "structure": {"cell": {"a": 7.705, "c": 9.783}, "sites": [["Rb", "1a", 0, 0, 0], ["Rb", "2d", "1/3", "2/3", 0.2825], ["Li", "2d", "1/3", "2/3", 0.8869], ["Pu", "1b", 0, 0, 0.5], ["Br", "3e", 0.5, 0, 0], ["Br", "6i", 0.1663, 0.8337, 0.667]], "relaxed_in": "r²SCAN+U (U = 1 eV on Pu)", "starting_structure": "a calculated one from the Alexandria database"}, "ground_state": {"method": "r²SCAN+U", "program": "dft", "energy_above_hull_meV_per_atom": 29, "magnetic_order": "antiferromagnetic"}, "notes_on_the_results": {"notes": ["Because of the f moments of Pu, none of the figures below is given as a value.", "They are fitted to E = −Σ J e·e over pairs of unit vectors, so a positive J favours parallel spins. There are 2 couplings, out to 9.8 Å, which take in those of longer bonds. Of the couplings, 1 is too small to tell from none, and taken as none. The fit misses the energies by 0.04 meV per spin, where those energies span 1.4 meV per spin. So large a misfit could hide weak couplings that matter, so the results are rough. The spins are Pu 4.0 μB, by the orders' net moments. Spin–orbit coupling is left out, and the functional describes the f moments of Pu badly, so what follows may be far from the truth.", "The chief couplings in meV, each with the first atom's number of such neighbours and how their spins lie: Pu–Pu −0.33 (6 at 7.70 Å, 67% opposed).", "All of one atom's couplings add up to: Pu +0.66 meV. In such a sum each counts as positive where it favours this order. In the model, parallel spins lie 1.3 meV per spin above this order, with the structure held.", "Cooled in UppASD, the model ends in a spiral or canted state, 0.17 meV per spin below this order. That gain is 33.3% of the cooled state's energy. In that state the Pu–Pu pairs at 7.70 Å that are parallel in this order have a mean cosine of −0.50, and the Pu–Pu pairs at 7.70 Å that are opposed in this order have a mean cosine of −0.50.", "In a classical Monte Carlo (UppASD) the cooled state orders at 1.2 K, against 3.8 K in mean field. That state isn't the collinear order that was calculated. In one direction its order has next to no stiffness, since its layers or chains are hardly coupled or since couplings cancel, and a lone layer or chain of such spins never quite orders. So the Monte Carlo's figure is only an estimate: the temperature at which the order spreads across the finite sample that was simulated, or across one of its layers. Whether and where the real crystal orders would depend on its anisotropy and on quantum fluctuations, which are left out. The Curie–Weiss temperature is −7.7 K for these classical spins.", "The remaining notes are on the crystal's structure and ground state.", "The ground state's moments on plutonium are the spins alone, without the orbital moments that spin–orbit coupling brings. The real moments on plutonium, and their order, may be quite different, or they may vanish.", "The spins lie 7.7 Å or more apart and hardly couple, so they would be paramagnetic at all but the lowest temperatures."]}, "run_times": {"this_property": ["r²SCAN+U single point, 6 runs (30 atoms, spin-polarised): from 35 s (24 k-points) to 89 s (36 k-points) on 16 vCPUs (Intel Xeon), summing to 6.3 min.", "UppASD, classical Heisenberg Monte Carlo temperature scan with the model's ground state (2 spins and 6 couplings per cell, supercells of some thousands of spins): 38 s on 16 vCPUs (Intel Xeon).", "Together these used 1.9 vCPU-hours."]}}